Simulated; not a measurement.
{"formula": "Ag3VSe3S", "space_group": "R3m", "property": "doping limits", "method": {"name": "r²SCAN+rVV10 supercells of the charged native defects, at one k-point, corrected for their size, and set against HSE06's band edges", "program": "VASP 6.6.1, with our DFT code for the band edges and the permittivity, and pydefect 0.10.1 for the correction", "known_error": "Where two crystals' limits differed by 0.75 eV or more, the one with the lower value had reached the higher measured carrier density in 26 of 26 p-type pairs, mostly against three oxides, and 36 of 47 n-type ones, and in wide gaps the limits can be too hopeful by 0.7 eV or more."}, "notes": ["The limits are from vacancies of Ag, V, Se and S; interstitial Ag, V, Se and S; the antisites S on Ag, S on V, Se on Ag, Se on V, Ag on S, Ag on Se, V on S, V on Se, V on Ag and Ag on V. Net charges are in brackets, with any spin. With its electrons paired, each is taken at its usual charges, or, if it has none, at growing charges of both signs, up to one that is too great for it, and beyond 4 only as far as its ions' full charges lead. Unpaired electrons are tried where one of those states has a level for them. A listed state needn't be the defect's stable one anywhere in the gap, and at a high charge may include carriers that the host traps beside it. The supercell has 48 atoms, and its images lie 10.3 Å apart. There, at one mean-value k-point, away from Γ, VASP relaxed 123 defect structures with PBEsol, and then, with r²SCAN+rVV10, each defect's best at each charge that it held. A relaxation stops, often at its first step in the second functional, once it is predicted to gain under 4 meV more in the first or 8 meV in the second, and that gain is counted. One that runs out of steps may have up to 50 meV left. The size correction (after Kumagai and Oba) uses a static permittivity of 6.5 to 6.9 by axis.", "A limit is the Fermi level at which the first of these native defects costs nothing, and says nothing of whether a dopant dissolves or is shallow.", "The remaining notes are on the crystal's structure and ground state.", "r²SCAN+rVV10 puts Cu's and Ag's filled d levels too high, so such a compound's gap is typically 0.6 to 1.1 eV too narrow, and can close."], "caution": "Some of these results are doubtful; see the notes after them.", "structure": {"cell": {"a": 8.378, "c": 10.852}, "sites": [["Ag", "9b", 0.1674, 0.8326, 0], ["V", "3a", 0, 0, 0.1655], ["Se", "9b", 0.1562, 0.8438, 0.2374], ["S", "3a", 0, 0, 0.9614]], "relaxed_in": "r²SCAN+rVV10", "starting_structure": "a calculated one from the Open Quantum Materials Database"}, "values": {"host_band_gap_eV": 1.55, "p_type_limit_above_valence_band_eV": -0.26, "n_type_limit_below_conduction_band_eV": 0.8, "growth_for_these_limits": "the only one that competing phases leave", "are_only_lower_bounds": true}, "ground_state": {"method": "r²SCAN+rVV10", "program": "our DFT code", "energy_above_hull_meV_per_atom": 92, "magnetic_order": "none"}, "notes_on_the_results": {"notes": ["Aligned by the mean electrostatic potential, HSE06's valence-band top lies 0.30 eV below r²SCAN+rVV10's, and its conduction-band bottom 0.49 eV above r²SCAN+rVV10's, whose gap is 0.75 eV with the supercell's settings. The chemical potentials are bounded by the crystal's competing phases, calculated in our DFT code with r²SCAN+rVV10 at 0 K. Any lower form of its own formula is ignored. These energies put the crystal 92 meV per atom above its competing phases of other formulas, so it is taken as level with them, which narrows the chemical potentials' range or fixes them. No growth is in equilibrium with so unstable a crystal. Its own atoms' chemical potentials are on average 0.09 eV higher than those that are used, and one element's may be many times that, which could shift a limit either way.", "p-type limit: −0.26 eV, counted from the valence-band top into the gap, and so inside the band. Only with the Fermi level there would interstitial Ag (+) cost nothing. By HSE06's edges that is too near the edge to tell whether p-type doping is hindered. This is with chemical potentials, counted from the elements at 0 K, of −0.16 eV for Ag, −2.49 eV for V, −0.05 eV for Se and −0.45 eV for S, in equilibrium with solid AgSe₂ (structure by analogy), solid Ag₂Se from the Materials Project, solid V₃S₄ from the Materials Project and solid V₅Se₈ from the Materials Project. The limit depends on how stable solid AgSe₂ really is, for which only a predicted structure was used.", "In that growth, with the Fermi level at the valence-band top, the formation energies, in the order in which the donors would pin it, are 0.26 eV for interstitial Ag (+), 0.56 eV for V on Ag (+, spin 3/2), 1.12 eV for V on Ag (2+, spin 1), 2.96 eV for Se on Ag (3+), 1.28 eV for Se on Ag (+), 6.96 eV for interstitial V (5+), 1.64 eV for S on Ag (+), 3.66 eV for V on S (2+, spin 1/2), 2.06 eV for Ag on S (+), 2.34 eV for Ag on Se (+), 3.33 eV for S on V (+), 3.72 eV for V on S (+) and 3.95 eV for V on Se (+, spin 1). Where a defect costs more at a greater charge, by these energies it never takes that charge with the Fermi level in the gap. For a lower form of V on S (+), V on S (3+), a lower form of V on Se (+, spin 1) and V on Se (3+) there is only a rough estimate from PBEsol, by which each would pin the Fermi level later. Interstitial Ag (+) has 1 S at 2.81 Å, 4 Se at 2.82 to 3.46 Å, 3 Ag at 2.88 Å and 1 V at 3.43 Å.", "n-type limit: 0.80 eV, counted from the conduction-band bottom into the gap. With the Fermi level there, the Ag vacancy (−) costs nothing. This is in the same growth. The limit depends on how stable solid AgSe₂ really is, for which only a predicted structure was used.", "In that growth, with the Fermi level at the conduction-band bottom, the formation energies, in the order in which the acceptors would pin it, are −0.80 eV for the Ag vacancy (−), −0.30 eV for the V vacancy (5−), −0.18 eV for S on V (4−, spin 1/2), −0.08 eV for Ag on V (3−, spin 1/2), 0.13 eV for Se on V (4−, spin 1/2), 0.25 eV for S on V (5−), 0.27 eV for Se on V (3−, spin 1), 0.49 eV for Ag on V (4−), 0.61 eV for S on V (3−), 0.55 eV for Se on V (2−, spin 1/2), 0.32 eV for interstitial Se (−, spin 1/2), 0.98 eV for interstitial Se (2−), 1.02 eV for S on V (2−, spin 1/2), 1.44 eV for interstitial S (2−), 0.88 eV for interstitial S (−, spin 1/2), 1.19 eV for Se on V (−), 1.25 eV for S on V (−), 2.20 eV for Ag on S (−) and 7.84 eV for V on Se (−). Where a defect costs more at a greater charge, by these energies it never takes that charge with the Fermi level in the gap. For V on S (−) there is only a rough estimate from PBEsol, by which it would pin the Fermi level later. Around the Ag vacancy (−), its nearest S (at first 2.46 Å away) moves about 0.2 Å inwards, and its 3 nearest Se (at first 2.57 Å away) move about 0.25 Å inwards.", "The S vacancy (2+), the S vacancy (+), the Se vacancy (2+), the Se vacancy (+), interstitial V (4+), S on Ag (3+), S on Ag (2+), S on V (3+), S on V (2+), Se on Ag (2+), Se on V (+), Ag on S (3+), Ag on S (2+), Ag on Se (3+), Ag on Se (2+), V on S (5+), V on Se (5+), V on Se (4+), V on Ag (4+) and V on Ag (3+) are left out, since each doesn't hold that charge here, and takes electrons from the valence band or from distant atoms. The S vacancy (2−), the S vacancy (−), the Se vacancy (2−), the Se vacancy (−), S on V (7−), S on V (6−), Se on V (5−), Ag on S (3−), Ag on S (2−), Ag on Se (−), V on S (3−), V on S (2−) and V on Se (3−) are left out, since each doesn't hold that charge here, and gives electrons to the conduction band or to distant atoms. V on Se (2−) is left out, since it gave no energy, so a limit may in truth lie deeper in the gap. Whether a defect holds a charge was tested only in PBEsol or r²SCAN, so a state that is left out might be held with the Fermi level between r²SCAN's band edge and HSE06's. The p-type limit lies beyond r²SCAN's own band edge, so such a state could pin the Fermi level sooner. One of the runs for each of V on S (2+, spin 1/2) and V on Se (−) gave no usable energy, so a cheaper form may have been missed. A hole or an electron in a wide orbital that is made of a band's own states is taken to move with that band's edge from r²SCAN to HSE06. The formation energies above include that change, which is 0.61 eV for interstitial V (5+), 0.61 eV for S on V (+), 0.30 eV for V on Ag (2+, spin 1) and 0.98 eV for Ag on S (−)."]}, "run_times": {"this_property": ["Our DFT code, r²SCAN single point, 2 runs (8 atoms): 10 s (54 k-points) and 15 s (196 k-points) on 4 vCPUs (AMD EPYC).", "Our DFT code, r²SCAN single point with band energies, 3 runs (8 atoms, 108 k-points): from 9 s (bands at 8 k-points) to 44 s (bands at 26 k-points) on 4 vCPUs, summing to 85 s.", "Our DFT code, HSE06 single point with band energies (8 atoms, 80 k-points, bands at 3 k-points): 2.4 min on 16 vCPUs (Intel Xeon).", "Our DFT code, r²SCAN single point with band energies (8 atoms, 108 k-points, bands at 4 k-points): 11 s on 4 vCPUs (Intel Xeon).", "Our DFT code, r²SCAN DFPT Γ-point phonons, permittivity and Born charges with their ground state (8 atoms, 108 k-points, further k-points of its own for the field's response): 53 s on 16 vCPUs (Intel Xeon).", "pydefect, finite-size charge corrections, 160 runs: 2 to 3 s each on 4 vCPUs (AMD EPYC), summing to 6.0 min.", "Its runs, timed or not, include those on the perfect crystal, and any on an element, but not those behind its hull of competing phases."]}}